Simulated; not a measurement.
{"formula": "MgPd2In4", "space_group": "R-3m", "property": "optical response and colour of a metal", "method": {"name": "r²SCAN", "program": "dft", "known_error": "In our tests on 21 metals, its reflectance near 633 nm missed the measured one by 4 percentage points in the median, but by 19 to 28 in copper, TiN and AuAl₂, and in an earlier test by 38 in VN."}, "notes": ["The spectrum is that of independent particles, without local fields or spin–orbit coupling. The free electrons' damping isn't calculated, but taken as 0.1 eV. The transitions between bands are smeared by 0.1 eV, and their lifetimes, which would smooth peaks and dips, are left out.", "A reflectance is a flat surface's at normal incidence, and the colour is that of its mirror reflection in daylight. They and ε are means over polarisations. The film is free-standing and has that mean ε, and the sunlight is AM1.5G. The sphere is far smaller than the wavelength, and a value for a range is a mean over photon energy.", "The lowest plasmon is taken as the first energy at which ε₁ rises through zero with an ε₂ under 2, or under 5 if that zero is sharp. The strongest peak of energy loss can lie far higher. Over 8 eV ε₁ often grazes zero, so the plasmon can be many eV wide, and another zero could have counted. Its energy hasn't been tested against measurement."], "structure": {"cell": {"a": 4.481, "c": 27.47}, "sites": [["Mg", "3a", 0, 0, 0], ["Pd", "6c", 0, 0, 0.0978], ["In", "6c", 0, 0, 0.1996], ["In", "6c", 0, 0, 0.3975]], "relaxed_in": "r²SCAN", "starting_structure": "a calculated one from the Alexandria database"}, "values": {"unscreened_plasma_energy_of_free_electrons_eV": 6.61, "least_unscreened_plasma_energy_over_polarisations_eV": 4.89, "polarisation_of_plasmon_and_onset": "across c", "lowest_plasmon_eV": 11.43, "interband_onset_eV": null, "reflectance_percent": {"450 nm": 67, "550 nm": 67, "633 nm": 80, "650 nm": 81}, "permittivity_at_633_nm": {"ε1": -15, "ε2": 9.1}, "interband_ε2": {"0.5 eV": 94, "0.75 eV": 54, "1 eV": 34, "1.25 eV": 27, "1.5 eV": 18, "2 eV": 8.4, "3 eV": 7.2, "5 eV": 4.3}, "plasmonic_quality_−ε1/ε2_at_633_nm": 1.7, "colour_CIELAB": {"L*": 87, "a*": 6, "b*": 3, "C*": 7}, "sunlight_absorbed_by_an_opaque_piece_percent": 22, "daylight_through_a_10_nm_film_percent": 34, "width_of_hyperbolic_range_eV": 0.0, "absorption_of_a_small_sphere_in_water_um2_per_um3": {"400 to 700 nm": 19, "700 to 1350 nm": 2.1}, "mean_interband_ε2_from_800_to_2500_nm": 42}, "ground_state": {"method": "r²SCAN", "program": "dft", "energy_above_hull_meV_per_atom": 67, "magnetic_order": "none"}, "notes_on_the_results": {"notes": ["The free electrons' plasma energy is 6.61 eV (7.3 across c and 4.9 along c). The plasmon is given for light polarised across c, where the crystal conducts best. With the transitions between bands, the lowest plasmon lies at 11.43 eV, where that polarisation's ε₁ rises through zero and ε₂, with the free electrons' part, is 1.0.", "Up to 8 eV, the mean ε₂ of the transitions between bands has a local peak of 11 at 2.4 eV. For light polarised across c, the ε₂ of the transitions between bands is already over 1 at 0.3 eV, the lowest energy that is looked at, so no onset is given. A clear window, in which it stays under 1 just above the plasmon, is looked for only where the plasmon lies under 5 eV.", "At 633 nm, by axis, ε is −16 + 6.9i across c and −14 + 13i along c. Depending on the polarisation, it reflects 83% across c and 73% along c, a contrast of 10 points.", "The absorption of a small sphere of it in water has no strong, clear peak between 0.5 and 5 eV, but rises to 113 μm² per μm³ by 5 eV. The sphere's plasmon needs ε₁ near −3.5 and a small ε₂."]}, "run_times": {"this_property": ["r²SCAN single point with independent-particle optics (7 atoms, 400 k-points, 108 bands, k·p interpolation between the k-points): 52 s on 4 vCPUs (AMD EPYC)."]}}